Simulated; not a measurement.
{"formula": "Sr4ZnSn8", "space_group": "Pmm2", "property": "Mössbauer parameters", "of": {"nucleus": "119Sn"}, "method": {"name": "r²SCAN", "program": "dft", "known_error": "In our tests its isomer shifts missed 27 measured ones by 0.12 mm/s on average, and its splittings were typically a quarter off, and too large for tin(II)."}, "notes": ["The parameters are for atoms at rest. Velocities are for the γ ray of 23.87 keV. The splitting has the sign of eQVzz, for the excited level's tabulated quadrupole moment Q of −132 mb (Stone, IAEA, INDC(NDS)-0833, 2021). A site's number counts its element's sites in the structure's order.", "The isomer shift is against CaSnO₃ or SnO₂, from the density at the nucleus by a straight line that is fitted to the measured shifts of 27 sites. How well it ranks similar crystals hasn't been tested.", "Spin–orbit coupling is left out, which can move the gradients at and beside Sn. In our tests it moved some heavy elements' by next to nothing, and Bi's in Bi₂Se₃ by over half.", "Where the asymmetry is near 1, the signs and Vzz's axis say little."], "caution": "The crystal's structure or ground state is in some doubt; see the notes after the results.", "structure": {"cell": {"a": 4.461, "b": 4.494, "c": 20.269}, "sites": [["Sr", "1a", 0, 0, 0], ["Sr", "1b", 0, 0.5, 0.4988], ["Sr", "1c", 0.5, 0, 0.2167], ["Sr", "1d", 0.5, 0.5, 0.7139], ["Zn", "1a", 0, 0, 0.7789], ["Sn", "1a", 0, 0, 0.3642], ["Sn", "1a", 0, 0, 0.6481], ["Sn", "1b", 0, 0.5, 0.151], ["Sn", "1b", 0, 0.5, 0.8628], ["Sn", "1c", 0.5, 0, 0.5631], ["Sn", "1c", 0.5, 0, 0.862], ["Sn", "1d", 0.5, 0.5, 0.0646], ["Sn", "1d", 0.5, 0.5, 0.3527]], "relaxed_in": "r²SCAN", "starting_structure": "a calculated one from the Alexandria database"}, "values": {"sites": {"Sn1": {"isomer_shift_mm_per_s": 2.39, "quadrupole_splitting_mm_per_s": 1.22, "Vzz_1e21_V_per_m2": -14.7, "asymmetry": 0.16, "Vzz_axis": "along c"}, "Sn2": {"isomer_shift_mm_per_s": 1.86, "quadrupole_splitting_mm_per_s": 0.46, "Vzz_1e21_V_per_m2": -5.58, "asymmetry": 0.17, "Vzz_axis": "along b"}, "Sn3": {"isomer_shift_mm_per_s": 2.18, "quadrupole_splitting_mm_per_s": -0.09, "Vzz_1e21_V_per_m2": 1.0, "asymmetry": 0.94, "Vzz_axis": "along c"}, "Sn4": {"isomer_shift_mm_per_s": 2.38, "quadrupole_splitting_mm_per_s": 1.61, "Vzz_1e21_V_per_m2": -19.0, "asymmetry": 0.35, "Vzz_axis": "along c"}, "Sn5": {"isomer_shift_mm_per_s": 2.24, "quadrupole_splitting_mm_per_s": 0.75, "Vzz_1e21_V_per_m2": -8.75, "asymmetry": 0.43, "Vzz_axis": "along b"}, "Sn6": {"isomer_shift_mm_per_s": 2.36, "quadrupole_splitting_mm_per_s": 1.54, "Vzz_1e21_V_per_m2": -18.1, "asymmetry": 0.39, "Vzz_axis": "along c"}, "Sn7": {"isomer_shift_mm_per_s": 2.16, "quadrupole_splitting_mm_per_s": 0.13, "Vzz_1e21_V_per_m2": -1.37, "asymmetry": 0.92, "Vzz_axis": "along a"}, "Sn8": {"isomer_shift_mm_per_s": 2.4, "quadrupole_splitting_mm_per_s": 1.21, "Vzz_1e21_V_per_m2": -14.5, "asymmetry": 0.14, "Vzz_axis": "along c"}}, "mean_isomer_shift_mm_per_s": 2.25}, "ground_state": {"method": "r²SCAN", "program": "dft", "energy_above_hull_meV_per_atom": 111, "magnetic_order": "none"}, "notes_on_the_results": {"notes": ["At Sn1, a coarser mesh of k-points changes the quadrupole splitting by 0.06 mm/s.", "At Sn2, a coarser mesh of k-points changes the quadrupole splitting by 0.03 mm/s.", "At Sn3, a coarser mesh of k-points changes the quadrupole splitting by 0.01 mm/s.", "At Sn4, a coarser mesh of k-points changes the quadrupole splitting by 0.12 mm/s.", "At Sn6, a coarser mesh of k-points changes the quadrupole splitting by 0.09 mm/s.", "At Sn7, a coarser mesh of k-points changes the quadrupole splitting by 0.01 mm/s.", "By Löwdin's projections, Sn1's valence shell holds 1.50 s and 2.60 p electrons, of which the p orbital along the axis of Vzz holds 1.05 electrons, and the two across it 0.77 each on average; Sn4's valence shell holds 1.53 s and 2.83 p electrons, of which the p orbital along the axis of Vzz holds 1.16 electrons, and the two across it 0.83 each on average; Sn6's valence shell holds 1.53 s and 2.86 p electrons, of which the p orbital along the axis of Vzz holds 1.17 electrons, and the two across it 0.85 each on average. These counts move charge from anions to cations, so they compare only between sites with like neighbours, and to about 0.03 electron. In our tests such counts followed large changes of a gradient, but not always those of about 10%. In a few test crystals an s electron was worth about +3.6 mm/s of shift, and a p electron −0.4.", "The remaining notes are on the crystal's structure and ground state.", "The crystal's relaxation moved far from the starting structure."]}, "run_times": {"this_property": ["r²SCAN single point with electric field gradients, 2 runs (13 atoms): 26 s (216 k-points) and 36 s (504 k-points) on 16 vCPUs.", "r²SCAN single point (13 atoms, 216 k-points): 24 s on 16 vCPUs (AMD EPYC).", "Together these used 23 vCPU-minutes."]}}